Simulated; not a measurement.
{"formula": "Rb2Li2SiO4", "space_group": "P-1", "property": "effective masses", "method": {"name": "r²SCAN without spin–orbit coupling or phonons, as the bare bands' conductivity masses, averaged over each edge's carriers at 300 K", "program": "The DFT code and BoltzTraP2 26.3.1", "known_error": "We have no test on bands as narrow as its holes', whose masses depend strongly on the functional, and whose real carriers often hop as small polarons, while in our tests the electrons' masses of 12 semiconductors were 8% off HSE06's."}, "notes": ["A carrier's mass is the harmonic mean over directions.", "The distance to the next band is the least at one k-point, among the states within 0.1 eV of the edge.", "Values are capped at 50 mₑ. A heavier mass is only rough, and the interpolation's noise can make it far too light.", "Coordinates of k are in the reciprocal axes of the conventional cell.", "The remaining notes are on the crystal's structure and ground state.", "The gap in r²SCAN is typically 20 to 30% too narrow, by our tests."], "structure": {"cell": {"a": 5.458, "b": 5.634, "c": 8.672, "alpha": 83.65, "beta": 74.92, "gamma": 85.94}, "sites": [["Rb", "2i", 0.025, 0.1521, 0.2651], ["Rb", "2i", 0.2911, 0.7256, 0.0205], ["Li", "2i", 0.1971, 0.593, 0.4197], ["Li", "2i", 0.4287, 0.1857, 0.4387], ["Si", "2i", 0.3535, 0.3137, 0.72], ["O", "2i", 0.1398, 0.3581, 0.6128], ["O", "2i", 0.2298, 0.2057, 0.9023], ["O", "2i", 0.4196, 0.8663, 0.3807], ["O", "2i", 0.4994, 0.5598, 0.7191]], "relaxed_in": "r²SCAN", "starting_structure": "a calculated one from the Materials Project"}, "values": {"electron_mass_mₑ": 0.47, "electron_masses_by_direction_mₑ": {"at 10° from [110]": 0.45, "at 12° from [10−1]": 0.48, "at 19° from [1−11]": 0.5}, "electron_density_of_states_mass_mₑ": 0.47, "effective_density_of_conduction_states_at_300_K_per_cm3": 8e+18, "conduction_bottom_at": "Γ", "distance_to_the_next_conduction_band_eV": 1.85, "hole_mass_mₑ": 5.9, "hole_masses_by_direction_mₑ": {"at 18° from [11−1]": 2.8, "at 14° from [1−11]": 6.8, "at 27° from [011]": "over 50"}, "hole_density_of_states_mass_mₑ": 9.2, "effective_density_of_valence_states_at_300_K_per_cm3": 7e+20, "valence_top_at": "near k = (0.01, 0.19, −0.34)", "distance_to_the_next_valence_band_eV": 0.0}, "ground_state": {"method": "r²SCAN", "program": "dft", "energy_above_hull_meV_per_atom": 0, "magnetic_order": "none"}, "notes_on_the_results": {"notes": ["Holes, whose edge lies at a point near k = (0.01, 0.19, −0.34): 2.83 mₑ at 18° from [11−1], 6.82 at 14° from [1−11] and 100 at 27° from [011], with a harmonic mean of 5.88. Their density-of-states mass, with all bands and valleys, is 9.18 mₑ. At the edge's own wavevector, the next band lies 0.14 eV lower. Among the states within 0.1 eV of the edge, that vertical distance falls to zero."]}, "run_times": {"this_property": ["r²SCAN single point with band energies, 5 runs (18 atoms, 36 k-points): from 9 s (bands at 114 k-points) to 17 s (bands at 262 k-points) on 16 vCPUs (AMD EPYC), summing to 65 s.", "r²SCAN single point with band energies (18 atoms, 36 k-points, bands at 1 k-point): 14 s on 4 vCPUs (AMD EPYC).", "BoltzTraP2, band interpolation and Boltzmann transport (18 atoms, 6 bands, 644 irreducible k-points): 9 s on 4 vCPUs (Intel Xeon).", "Together these used 19 vCPU-minutes."]}}